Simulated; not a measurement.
{"formula": "Ag3AsS3", "space_group": "C2/c", "property": "relaxed structure and formation energy", "method": {"name": "r²SCAN", "program": "dft", "known_error": "On compounds other than oxides and halides in our tests, it missed measured formation enthalpies by 0.06 eV per atom and volumes by 1.6% on average. Its competing phases and elements may have used any of our builds. Put on one zero, their energies agreed within 0.13 meV per atom in nine of ten, but about one magnetic run in fifty ended in another state."}, "notes": ["A learned potential took the relaxation's first steps, and DFT finished it. No distortion of lower symmetry was looked for, except any that an order of spins or orbitals brings, so the crystal may be unstable against one.", "The hull is built from a list of measured and predicted phases of these elements, in the same method. Most of those were relaxed by a learned potential and then loosely by DFT, which in a few left the potential's cell as it was.", "In our tests the cohesive energies of 22 transition metals missed by 0.4 eV per atom on average, and a compound carries its elements' errors in proportion.", "A label such as Ag1 counts that element's sites, in the structure's order.", "The formation energy is relative to fcc Ag, black As (not its usual form) and orthorhombic S₈.", "r²SCAN puts Cu's and Ag's filled d levels too high, so such a compound's gap is typically 0.6 to 1.1 eV too narrow, and can close."], "values": {"formation_energy_eV_per_atom": -0.17, "energy_above_hull_meV_per_atom": 0, "cohesive_energy_eV_per_atom": 3.08, "band_gap_eV": 2.0, "gap_is_direct": false, "least_direct_gap_eV": 2.02, "density_g_per_cm3": 5.39, "volume_Å3_per_atom": 21.78, "magnetic_order": "none", "dimensions_of_bonding": 3, "is_polar": false, "nearest_neighbours_Å": {"As–S": 2.26, "Ag–S": 2.47}, "neighbours": {"Ag1": "4 S (3 at 2.48 to 2.71 and 1 at 3.12 Å) and 3 Ag (1 at 2.94, 1 at 2.96 and 1 at 3.17 Å) [AgS₄, with angles of 88 to 125°]", "Ag2": "4 S (3 at 2.50 to 2.55 and 1 at 3.11 Å) and 1 Ag at 2.96 Å [AgS₄, with angles of 79 to 141°]", "Ag3": "5 S (3 at 2.47 to 2.60 and 2 at 3.37 to 3.42 Å) and 1 Ag at 2.94 Å [2 more S at 3.95 to 4.00 Å]", "As": "3 S (2 at 2.26 and 1 at 2.31 Å) [AsS₃ trigonal pyramid]", "S1, S2 and S3": "1 As at 2.26 to 2.31 Å and 4 Ag (3 at 2.47 to 2.71 and 1 at 3.11 to 3.37 Å)"}, "shortest_distances_of_other_pairs_Å": {"Ag–As": 3.38}, "lowest_mixture_of_other_formulas": [{"formula": "Ag7AsS6", "space_group": "P2_13", "share_of_atoms": 0.5, "formation_energy_eV_per_atom": -0.151, "structure_is_from": "the Materials Project"}, {"formula": "Ag2AsS2", "space_group": "Pc", "share_of_atoms": 0.357, "formation_energy_eV_per_atom": -0.164, "structure_is_from": "the Materials Project"}, {"formula": "AgAsS2", "space_group": "R-3", "share_of_atoms": 0.143, "formation_energy_eV_per_atom": -0.177, "structure_is_from": "the Materials Project"}], "energy_above_that_mixture_meV_per_atom": -11}, "measured": ["Measured at an unlisted temperature: a = 12.000 Å, b = 6.260 Å, c = 17.080 Å and β = 110.00° (Engel and Nowacki, Acta Crystallographica B, 1968; COD 9007500). The relaxed volume is 1.2% larger. In the measured cell, the relaxed fractional coordinates put every atom within 0.16 Å of its measured place. One Ag atom's nearest Ag in the measured crystal lies at 3.07 Å, and in the relaxed one those two lie 2.96 Å apart. Either the calculation or the measurement may be at fault, since published coordinates are often much less sure than the cell.", "Measured on Ag3AsS3 (proustite, R3c): band gap 1.85 eV (powder, diffuse reflectance spectroscopy).", "Measured on Ag3AsS3 (R3c): band gap 2.0 eV (approximate).", "Measured: density 5.53 g/cm³ (xanthoconite, X-ray cell).", "Measured: density 5.54 g/cm³ (xanthoconite).", "Measured on Ag3AsS3 (R3c): formation enthalpy -111 kJ/mol (by high-temperature calorimetry).", "Measured on Ag3AsS3 (R3c): formation enthalpy -111.3 kJ/mol (powder, 298 K, high-temperature reaction calorimetry).", "Measured on Ag3AsS3 (R3c): optical gap 2.01 eV (with the transitions taken as indirect, at an unstated temperature, from a Tauc plot).", "Measured on Ag3AsS3 (R3c): smallest direct gap 2.17 eV (optical absorption).", "Measured: volume 21.53 Å³/atom (diffraction).", "Measured: volume 21.45 Å³/atom (diffraction)."], "structure": {"cell": {"a": 12.019, "b": 6.366, "c": 16.974, "beta": 110.05}, "sites": [["Ag", "8f", 0.0639, 0.0848, 0.4386], ["Ag", "8f", 0.1377, 0.4587, 0.3651], ["Ag", "8f", 0.133, 0.0355, 0.7133], ["As", "8f", 0.1493, 0.4424, 0.0732], ["S", "8f", 0.0769, 0.3558, 0.1755], ["S", "8f", 0.1584, 0.1965, 0.5863], ["S", "8f", 0.1589, 0.1438, 0.8583]], "relaxed_in": "r²SCAN", "before_relaxation": {"source": "a measured one from the Crystallography Open Database", "space_group": "C2/c", "cell": {"a": 12, "b": 6.26, "c": 17.08, "beta": 110}, "sites": [["Ag", "8f", 0.0632, 0.0598, 0.4386], ["Ag", "8f", 0.1391, 0.4543, 0.363], ["Ag", "8f", 0.1414, 0.0347, 0.716], ["As", "8f", 0.1427, 0.4447, 0.0708], ["S", "8f", 0.076, 0.3573, 0.1728], ["S", "8f", 0.1542, 0.1943, 0.5842], ["S", "8f", 0.1655, 0.1448, 0.8588]]}}, "notes_on_the_results": {"notes": ["Through its 4 S, Ag1 shares a face with 1 Ag, an edge with 1 Ag, and corners with 8 Ag (Ag–S–Ag 69 to 142°) and 4 As. Through its 4 S, Ag2 shares edges with 2 Ag, and corners with 10 Ag (Ag–S–Ag 69 to 149°) and 4 As. Through its 5 S, Ag3 shares a face with 1 Ag, edges with 2 Ag and 1 As, and corners with 10 Ag (Ag–S–Ag 86 to 149°) and 3 As. Through its 3 S, As shares an edge with 1 Ag, and corners with 11 Ag.", "Another structure of this formula, a measured one (COD 9009993) in space group R3c, lies 5 meV per atom above the crystal, which counts as a tie, and has nearly the same volume.", "No moments survive from a start with parallel spins.", "The band gap is indirect, from Γ to the zone-boundary point k = (0.5, 0.5, −0.5). The least direct gap lies at the zone-boundary point k = (0.5, 0.5, −0.5). Here k is in the reciprocal axes of the conventional cell."]}, "run_times": {"relaxation_and_ground_state": ["The learned potential PET-MAD, first guess at the structure, which DFT may not use (28 atoms): 12 s on 4 vCPUs (Intel Xeon).", "r²SCAN single point, 2 runs (28 atoms): 13 s (15 k-points, spin-polarised) and 16 s (72 k-points) on 16 vCPUs (AMD EPYC).", "r²SCAN relaxation (28 atoms, 15 k-points, 7 steps): 19 s on 16 vCPUs (AMD EPYC).", "r²SCAN single point with band energies, 3 runs (28 atoms, 15 k-points): from 12 s (bands at 15 k-points) to 34 s (bands at 66 k-points) on 16 vCPUs (AMD EPYC), summing to 69 s.", "Together these used 32 vCPU-minutes."]}}